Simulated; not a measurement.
{"material": "amorphous SiO₂/largely crystalline HfO₂ with an oxide layer of 75% Nb and 25% La", "family": "dipole layers between amorphous silica and largely crystalline hafnia", "design": {"dopant": "Nb", "codopant": "La", "share": 25}, "added_cations_1e14_per_cm2": {"La": 1.81, "Nb": 5.44}, "method": "Learned potentials made this structure. NEP89 quenched the two films, and PET-MAD relaxed them, and then, with every mass set to 25 u, melted the middle of the stack at 5000 K, held it at 3200 K for 4.5 ps, cooled it to 1400 K in 9 ps and then to 100 K, and relaxed it. r²SCAN at 500 eV (PAW, Γ point, dipole correction) then relaxed it for up to 12 steps, towards 0.12 eV/Å. Atoms tagged 0 stayed where the potentials put them, and those tagged 2 moved as one body. The undoped stacks' and crystalline oxides' values were calculated beforehand in the DFT code, with the same PAW files. A threshold shift is the vacuum step of a blank, which is the same stack with a layer of HfO₂, less this stack's.", "check_against_measurements": "This method missed its check: for six elements, differences between mean shifts were 0.32 V off, where 0.25 was allowed and predicting no change gives 0.44. That supports a large change's direction, and not its size. The other quantities are unchecked. No measured shift was compared for Nb.", "limits": "There is no silicon channel, gate metal or fixed charge, and the layer was put at the interface by hand. The potentials have no explicit long-range electrostatics. PET-MAD's energies favour large dipoles more than r²SCAN's do, so it probably exaggerates differences between layers. The slab's free faces can set its gap. The melt's height is fixed by an assumed volume for each oxide, which the added thickness mostly repeats.", "note": "This is one small glass. Its step scatters from glass to glass by 0.6 to 1.2 V, depending on the layer, so only the mean of many is a prediction. A state's shares are as the DFT code divides it among the atoms, and another division would give other shares.", "zero_of_the_shifts": "The blank only adds HfO₂ to HfO₂, which should shift nothing, yet its vacuum step lies 0.26 ± 0.05 V from that of the stack with no layer, for an unknown cause. So the zero of these shifts is unsure by about that much, and those from the blank were mostly more negative than the measured ones. This layer's mean shift is negative from the blank and positive from the stack with no layer, so the calculation doesn't show which way it moves a threshold.", "threshold_shift_of_all_cells_V": {"mean": -0.256, "standard_error": 0.071, "cells": 127, "mean_from_the_stack_with_no_layer": 0.009}, "r2SCAN": {"vacuum_step_hafnia_less_silica_eV": -2.494, "slab_gap_eV": 2.964, "highest_filled_state_shares": {"Si": 0.03, "O": 0.94, "Hf": 0.0, "Nb": 0.0, "La": 0.03}, "lowest_empty_state_shares": {"Si": 0.0, "O": 0.33, "Hf": 0.03, "Nb": 0.63, "La": 0.01}, "threshold_shift_V": 0.412, "largest_force_left_eV_per_angstrom": 0.077, "dopants": {"La": {"effective_coordination_number": 4.76, "oxygen_bond_angstrom": 2.392, "share_of_its_oxygens_on_Si": 0.45, "share_of_its_oxygens_on_Hf": 0.27}, "Nb": {"effective_coordination_number": 5.0, "oxygen_bond_angstrom": 1.941, "share_of_its_oxygens_on_Si": 0.23, "share_of_its_oxygens_on_Hf": 0.5}}, "Si_O_Si_bridges": 43, "oxygens_on_one_Si": 10, "O_O_bonds": 0}, "structure_from_the_learned_potentials": {"cell_angstrom": [10.5, 10.5, 30.0], "elements": "Si Si Si O O Si O Si O O O O O Si O Si O Si O O O Si O O Si O O O O O Si Si Si O Si Si O Si O O O O Si O Si O O O O O Si Si O O O Si Si O O O Si O O Si O O O O O O O O Hf O O O Hf O O O O O O O O O O O Hf Hf O O O O Hf O Hf Hf Hf Hf Hf O O O O Hf O Hf O Hf Hf O O O O Hf O O Hf O Hf Hf Hf O O Hf Hf O Hf Hf O O O O Hf O O O O O O O O O Nb O O O O O La O O O Nb Nb O O O Nb O O O O O Nb La Nb O O", "tags": "10000010011110101010001000001111110011000001101000111111111011110110100012221221221222211111122111212121121212221121112221122111221221211122122111111111111111111111111111", "positions_angstrom": [[4.317, 6.663, 11.983], [4.351, 6.326, 8.976], [2.448, 8.462, 8.128], [2.838, 4.144, 6.288], [7.627, 9.33, 5.43], [5.653, 1.527, 7.877], [5.12, 0.781, 9.215], [7.677, 0.293, 6.124], [6.146, 0.677, 6.558], [8.536, 6.825, 15.35], [10.356, 5.402, 14.082], [3.853, 6.228, 10.504], [9.885, 7.866, 13.306], [7.079, 5.138, 6.23], [8.15, 5.975, 12.777], [1.261, 4.443, 6.537], [0.772, 1.763, 11.458], [0.442, 7.311, 6.478], [3.594, 9.99, 11.087], [1.574, 8.473, 6.744], [0.241, 3.421, 5.736], [9.214, 2.897, 6.053], [6.426, 4.466, 11.482], [8.537, 1.519, 5.394], [8.112, 7.9, 6.06], [5.745, 7.101, 8.818], [7.882, 7.853, 7.681], [10.353, 6.924, 7.929], [2.007, 3.871, 10.486], [9.031, 10.037, 12.187], [0.196, 7.373, 9.502], [10.118, 8.861, 12.029], [7.081, 5.915, 11.56], [0.55, 5.993, 10.234], [7.291, 6.694, 8.67], [4.309, 4.074, 6.966], [2.382, 1.667, 15.488], [9.168, 6.525, 13.877], [3.362, 9.729, 8.476], [4.557, 2.524, 7.278], [8.149, 4.062, 5.668], [8.451, 0.153, 7.542], [8.473, 1.536, 8.41], [9.787, 8.189, 10.576], [3.664, 0.247, 9.669], [7.405, 5.312, 7.822], [1.457, 8.37, 9.39], [3.285, 7.091, 8.042], [7.002, 2.208, 8.48], [9.685, 7.836, 5.626], [2.785, 9.337, 12.336], [9.782, 2.212, 11.012], [7.829, 6.414, 10.165], [3.338, 7.823, 12.49], [9.904, 3.679, 10.316], [8.086, 0.716, 12.765], [2.224, 2.348, 10.989], [9.115, 1.258, 9.866], [0.559, 6.64, 18.991], [4.376, 4.826, 8.4], [0.576, 4.994, 15.451], [5.899, 7.014, 11.924], [6.574, 0.898, 12.346], [0.713, 4.472, 9.749], [0.984, 4.418, 8.157], [3.362, 2.312, 12.089], [2.629, 1.474, 9.67], [9.368, 2.627, 7.65], [3.606, 10.47, 17.393], [7.318, 6.586, 5.495], [1.026, 5.926, 5.9], [5.529, 4.662, 6.04], [1.103, 9.744, 20.53], [3.814, 6.432, 22.784], [6.301, 1.186, 24.543], [3.814, 9.931, 22.786], [7.211, 3.081, 20.45], [6.343, 6.432, 22.586], [1.096, 6.428, 22.607], [7.148, 8.75, 16.472], [6.3, 4.683, 24.541], [3.502, 1.178, 24.604], [5.266, 1.026, 20.915], [8.741, 8.18, 24.607], [1.056, 4.678, 24.563], [6.301, 8.188, 24.536], [9.07, 2.925, 22.792], [9.008, 2.984, 19.61], [6.618, 9.852, 20.544], [3.825, 8.567, 19.178], [5.095, 8.214, 20.911], [10.395, 4.925, 20.913], [5.152, 4.767, 20.875], [6.343, 9.939, 22.582], [2.353, 6.429, 24.187], [2.469, 8.213, 20.746], [1.671, 6.382, 20.632], [9.414, 1.08, 18.869], [10.188, 1.177, 23.087], [1.704, 2.892, 16.913], [7.594, 9.93, 24.171], [5.296, 0.032, 15.368], [1.098, 9.93, 22.606], [2.419, 4.548, 20.903], [5.763, 6.497, 15.363], [2.352, 2.927, 24.186], [5.062, 3.734, 15.107], [10.185, 4.676, 23.089], [7.697, 5.168, 20.309], [7.594, 6.43, 24.174], [2.352, 9.929, 24.187], [9.07, 9.928, 22.79], [2.386, 8.073, 17.837], [2.919, 2.42, 19.965], [6.345, 2.928, 22.584], [0.958, 3.106, 20.33], [7.818, 0.903, 20.196], [1.88, 4.421, 18.349], [7.593, 2.926, 24.173], [3.501, 8.179, 24.603], [4.932, 4.681, 23.067], [3.78, 4.208, 19.381], [6.144, 6.511, 20.364], [1.098, 2.923, 22.605], [3.816, 2.93, 22.788], [9.237, 6.571, 19.975], [4.238, 1.136, 19.043], [5.745, 3.023, 19.057], [4.931, 8.183, 23.065], [4.933, 1.181, 23.067], [5.481, 9.882, 18.925], [1.057, 8.18, 24.564], [8.74, 4.676, 24.605], [0.704, 2.029, 18.43], [10.186, 8.179, 23.089], [0.012, 3.663, 16.158], [0.195, 1.18, 20.892], [10.39, 9.771, 18.956], [1.057, 1.181, 24.564], [8.743, 1.176, 24.605], [1.368, 9.59, 15.804], [9.071, 6.429, 22.795], [3.5, 4.681, 24.602], [8.621, 0.292, 17.248], [7.011, 0.104, 15.924], [8.069, 0.44, 14.418], [3.113, 6.971, 15.698], [6.625, 1.931, 16.666], [8.574, 6.908, 18.073], [5.845, 7.081, 18.399], [5.41, 2.817, 12.654], [2.203, 4.587, 15.523], [7.677, 7.952, 20.445], [10.38, 8.016, 21.028], [4.196, 5.608, 15.054], [2.975, 10.441, 15.584], [8.859, 2.117, 12.35], [2.876, 10.321, 19.763], [1.17, 9.332, 12.116], [2.375, 6.253, 17.408], [3.407, 6.346, 19.339], [3.845, 2.703, 17.612], [6.884, 4.823, 17.094], [4.119, 5.492, 13.143], [3.191, 10.078, 13.699], [7.079, 6.864, 16.862], [10.164, 8.555, 16.904], [5.648, 3.462, 16.895], [0.628, 6.317, 16.435], [4.15, 5.174, 17.227]]}, "structure_after_r2SCAN": {"cell_angstrom": [10.5, 10.5, 30.0], "elements": "Si Si Si O O Si O Si O O O O O Si O Si O Si O O O Si O O Si O O O O O Si Si Si O Si Si O Si O O O O Si O Si O O O O O Si Si O O O Si Si O O O Si O O Si O O O O O O O O Hf O O O Hf O O O O O O O O O O O Hf Hf O O O O Hf O Hf Hf Hf Hf Hf O O O O Hf O Hf O Hf Hf O O O O Hf O O Hf O Hf Hf Hf O O Hf Hf O Hf Hf O O O O Hf O O O O O O O O O Nb O O O O O La O O O Nb Nb O O O Nb O O O O O Nb La Nb O O", "tags": "10000010011110101010001000001111110011000001101000111111111011110110100012221221221222211111122111212121121212221121112221122111221221211122122111111111111111111111111111", "positions_angstrom": [[4.427, 6.687, 11.95], [4.351, 6.326, 8.976], [2.448, 8.462, 8.128], [2.838, 4.144, 6.288], [7.627, 9.33, 5.43], [5.653, 1.527, 7.877], [5.127, 0.788, 9.217], [7.677, 0.293, 6.124], [6.146, 0.677, 6.558], [8.747, 6.679, 15.249], [10.621, 5.47, 13.89], [3.884, 6.247, 10.509], [9.95, 7.937, 13.287], [7.079, 5.138, 6.23], [8.297, 5.954, 12.692], [1.261, 4.443, 6.537], [0.779, 1.795, 11.456], [0.442, 7.311, 6.478], [3.672, 9.974, 11.062], [1.574, 8.473, 6.744], [0.241, 3.421, 5.736], [9.214, 2.897, 6.053], [6.516, 4.498, 11.384], [8.537, 1.519, 5.394], [8.112, 7.9, 6.06], [5.745, 7.101, 8.818], [7.882, 7.853, 7.681], [10.353, 6.924, 7.929], [2.027, 3.881, 10.479], [9.16, 10.124, 12.188], [0.203, 7.381, 9.496], [10.208, 8.92, 12.001], [7.186, 5.934, 11.51], [0.576, 6.013, 10.239], [7.291, 6.694, 8.67], [4.309, 4.074, 6.966], [2.727, 1.721, 15.429], [9.355, 6.508, 13.746], [3.362, 9.729, 8.476], [4.557, 2.524, 7.278], [8.149, 4.062, 5.668], [8.451, 0.153, 7.542], [8.473, 1.536, 8.41], [9.824, 8.227, 10.581], [3.673, 0.249, 9.656], [7.405, 5.312, 7.822], [1.467, 8.372, 9.389], [3.285, 7.091, 8.042], [7.002, 2.208, 8.48], [9.685, 7.836, 5.626], [2.885, 9.335, 12.317], [9.797, 2.251, 10.994], [7.912, 6.454, 10.13], [3.458, 7.833, 12.505], [9.917, 3.715, 10.305], [8.164, 0.763, 12.754], [2.237, 2.36, 10.984], [9.116, 1.281, 9.871], [0.902, 6.784, 18.802], [4.376, 4.826, 8.4], [0.829, 5.092, 15.278], [6.009, 7.034, 11.892], [6.637, 0.881, 12.364], [0.735, 4.493, 9.745], [0.984, 4.418, 8.157], [3.391, 2.302, 12.068], [2.622, 1.46, 9.676], [9.368, 2.627, 7.65], [3.854, 10.491, 17.376], [7.318, 6.586, 5.495], [1.026, 5.926, 5.9], [5.529, 4.662, 6.04], [1.408, 9.932, 20.352], [4.138, 6.626, 22.609], [6.625, 1.38, 24.368], [4.138, 10.125, 22.611], [7.513, 3.272, 20.277], [6.668, 6.626, 22.412], [1.421, 6.622, 22.433], [7.606, 8.75, 16.324], [6.624, 4.877, 24.366], [3.826, 1.372, 24.429], [5.588, 1.203, 20.747], [9.065, 8.374, 24.432], [1.38, 4.872, 24.389], [6.625, 8.382, 24.362], [9.395, 3.119, 22.617], [9.264, 3.185, 19.379], [6.954, 10.025, 20.371], [4.12, 8.779, 18.968], [5.418, 8.411, 20.729], [10.715, 5.106, 20.743], [5.451, 4.983, 20.716], [6.667, 10.133, 22.408], [2.677, 6.623, 24.012], [2.784, 8.404, 20.548], [1.996, 6.577, 20.473], [9.701, 1.26, 18.728], [10.512, 1.371, 22.912], [1.978, 3.022, 16.749], [7.918, 10.124, 23.996], [5.48, -0.134, 15.354], [1.422, 10.124, 22.431], [2.742, 4.742, 20.753], [5.995, 6.602, 15.25], [2.677, 3.122, 24.012], [5.288, 3.824, 14.973], [10.51, 4.871, 22.914], [8.005, 5.342, 20.204], [7.918, 6.624, 23.999], [2.677, 10.123, 24.013], [9.394, 10.122, 22.615], [2.671, 8.224, 17.675], [3.227, 2.603, 19.836], [6.67, 3.122, 22.409], [1.305, 3.296, 20.137], [8.146, 1.098, 20.101], [2.14, 4.535, 18.228], [7.918, 3.12, 23.998], [3.825, 8.373, 24.428], [5.256, 4.876, 22.893], [4.089, 4.397, 19.229], [6.461, 6.708, 20.192], [1.422, 3.117, 22.43], [4.14, 3.124, 22.613], [9.557, 6.709, 19.819], [4.54, 1.304, 18.915], [6.008, 3.228, 18.918], [5.255, 8.377, 22.89], [5.258, 1.375, 22.892], [5.843, 10.072, 18.741], [1.381, 8.374, 24.389], [9.064, 4.87, 24.43], [0.996, 2.174, 18.27], [10.511, 8.373, 22.914], [0.274, 3.758, 15.988], [0.494, 1.368, 20.721], [10.685, 9.942, 18.784], [1.382, 1.375, 24.389], [9.068, 1.37, 24.431], [1.552, 9.729, 15.75], [9.395, 6.623, 22.62], [3.824, 4.875, 24.427], [8.808, 0.435, 17.182], [7.188, 0.081, 15.9], [8.205, 0.528, 14.408], [3.318, 7.085, 15.558], [6.682, 1.909, 16.604], [8.88, 6.943, 17.942], [6.144, 7.195, 18.234], [5.485, 2.838, 12.506], [2.454, 4.684, 15.367], [8.005, 8.134, 20.268], [10.714, 8.179, 20.849], [4.41, 5.721, 14.963], [3.213, 10.466, 15.536], [8.871, 2.191, 12.334], [3.207, 10.524, 19.7], [1.273, 9.339, 12.112], [2.571, 6.407, 17.299], [3.681, 6.516, 19.161], [4.091, 2.822, 17.482], [7.153, 4.861, 16.946], [4.259, 5.488, 13.076], [3.326, 10.09, 13.666], [7.381, 6.824, 16.709], [10.297, 8.712, 16.749], [5.859, 3.523, 16.737], [0.859, 6.416, 16.269], [4.374, 5.287, 17.095]]}, "run_times": ["melt and quench of 2 cells with the learned potential PET-MAD, 64 runs (170 atoms): 2,543 to 5,488 s each on 4 vCPUs (AMD EPYC, Intel Xeon).", "r²SCAN relaxation, 128 runs (170 atoms): 110 to 845 s each on 16 vCPUs (AMD EPYC, Intel Xeon).", "HSE06 single point, 4 runs (170 atoms): 463 to 545 s each on 16 vCPUs (AMD EPYC)."]}